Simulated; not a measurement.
{"formula": "Ge4SeS3", "space_group": "P-1", "property": "a dopant's or impurity's charge states, levels and formation energy", "of": {"defect": "interstitial K"}, "series": ["Guests between the atoms in Ge4SeS3 (P-1)", "K between the atoms in different crystals"], "results": {"r²SCAN+rVV10": {"method": {"name": "r²SCAN+rVV10 supercell at one k-point, searched from several starting structures in PBEsol, corrected for its size, and set against HSE06's band edges", "program": "VASP 6.6.1 for the supercells and the alignment of the band edges, and our DFT code for the host's permittivities, gap in HSE06 and competing phases, with our own scripts for the search, the relaxations and the size correction", "known_error": "As it's run here, against 10 measured levels of interstitials (all in Si or Ge), this method was 0.08 eV off on average, or 7% of the gap (18% at worst), where guessing mid-gap is 27% off. Any that it didn't find in the gap (2) count as at its edge. That passed our mark. The tests of the method as it's run here weren't blind: the calculation, and our rules for which values count, were refined after results on those cases had been seen, though nothing was fitted to them. Formation energies were checked only for 8 interstitial 3d metals in Si, and were 0.43 eV (16%) from measured ones on average, and mostly too low.", "formation_energies": "They are VASP's, and aren't shifted to our DFT code's, since no repeat in that code gave one. Only one of the host's elements is set by our DFT code's formation energy of the host. VASP's PAW files here are lighter, and on 247 binary compounds such files' formation energies differed from our DFT code's by 2% on average, but by up to 0.6 eV an ion in oxides."}, "values": {"stable_charges": null, "transition_levels": null, "formation_energy_with_fermi_level_at_valence_band_top_eV": null, "formation_energy_with_fermi_level_in_mid_gap_eV": null}}, "HSE06": {"method": {"name": "HSE06 supercell at one k-point, with the atoms relaxed from where r²SCAN+rVV10 left them after a search in PBEsol, and corrected for its size", "program": "Our DFT code, after the semilocal runs in VASP 6.6.1, with our own scripts for the search, the relaxations and the size correction", "known_error": "As it's run here, against 9 measured levels of interstitials (all in Si or Ge), this method was 0.13 eV off on average, or 12% of the gap (28% at worst), where guessing mid-gap is 26% off. Any that it didn't find in the gap (2) count as at its edge. That missed our pass mark, since it lacked over a fifth of the levels. It gave no value for 1 more. The tests of the method as it's run here weren't blind: the calculation, and our rules for which values count, were refined after results on those cases had been seen, though nothing was fitted to them."}, "values": {"stable_charges": null, "transition_levels": null}}, "DD-RSH-CAM": {"method": {"name": "DD-RSH-CAM supercell at one k-point, with the atoms relaxed from where r²SCAN+rVV10 left them after a search in PBEsol, and corrected for its size", "program": "Our DFT code, after the semilocal runs in VASP 6.6.1, with our own scripts for the search, the relaxations and the size correction", "known_error": "As it's run here, against 9 measured levels of interstitials (all in Si or Ge), this method was 0.23 eV off on average, or 20% of the gap (54% at worst), and mostly too high, where guessing mid-gap is 26% off. Any that it didn't find in the gap (2) count as at its edge. That missed our pass mark, since it lacked over a fifth of the levels. It gave no value for 1 more. The tests of the method as it's run here weren't blind: the calculation, and our rules for which values count, were refined after results on those cases had been seen, though nothing was fitted to them."}, "values": {"stable_charges": null, "transition_levels": null}}}, "agreement": "No functional gave this defect settled charges or levels, so there are none to compare.", "explaining_quantities": {"about": "These are for the first supercell, and the charges that came out stable, except those whose energy is only an estimate. Each functional relaxes from the last one's structure, and stops once it's predicted to gain under 8 meV more (16 in r²SCAN, after its first step), so distances may be a few hundredths of an Å off its own minimum, or still the last one's. One k-point can split bonds that should be equal, by as much as 6% for a soft centre in a narrow gap, and so a splitting of that size doesn't show a real distortion. A guest's move off its site may be false too. Orbitals are Kohn–Sham ones at the supercell's one k-point, which misses the band edges, and count from that functional's own valence-band top with no correction for the cell's charge, so they aren't transition levels. The nearest atoms needn't all be bonded.", "host_band_edges_on_r²SCAN+rVV10's_structure_with_the_mean_potentials_aligned": {"r²SCAN+rVV10": {"valence_band_top_eV": 0.0, "conduction_band_bottom_eV": 1.24}, "HSE06": {"valence_band_top_eV": -0.19, "conduction_band_bottom_eV": 1.43}}, "r²SCAN+rVV10": {"moments_and_shares": "within VASP's atomic spheres", "by_charge": {"+1": {"is_settled": false, "nearest_atoms_Å": {"S": [2.96, 3.02, 3.04, 3.53], "Se": [3.06, 3.09, 3.42], "Ge": [3.1, 3.19, 3.59]}, "largest_move_of_a_host_atom_Å": 3.66, "the_cell's_moment_μB": 0, "highest_filled_orbital": {"eV": 0.06, "percent_on_the_guest": 0}, "lowest_empty_orbital": {"eV": 0.89, "percent_on_the_guest": 0}}, "0": {"is_settled": false, "nearest_atoms_Å": {"S": [3.0, 3.02, 3.11, 3.56], "Se": [3.06, 3.07, 3.43], "Ge": [3.11, 3.15, 3.6]}, "largest_move_of_a_host_atom_Å": 3.6, "the_cell's_moment_μB": 1, "moment_on_the_guest_μB": 0.0, "highest_filled_orbital": {"eV": 0.49, "percent_on_the_guest": 0}, "lowest_empty_orbital": {"eV": 0.87, "percent_on_the_guest": 0}}, "-1": {"is_settled": false, "nearest_atoms_Å": {"S": [3.01, 3.01, 3.17, 3.59], "Se": [3.04, 3.08, 3.37], "Ge": [3.15, 3.15, 3.65, 3.74]}, "largest_move_of_a_host_atom_Å": 3.57, "the_cell's_moment_μB": 0, "highest_filled_orbital": {"eV": 0.47, "percent_on_the_guest": 0}, "lowest_empty_orbital": {"eV": 1.39, "percent_on_the_guest": 0}}}}, "HSE06": {"moments_and_shares": "Hirshfeld's and Voronoi's, in our DFT code", "by_charge": {"+1": {"is_settled": false, "nearest_atoms_Å": {"S": [2.97, 3.02, 3.07, 3.58], "Se": [3.05, 3.12, 3.41], "Ge": [3.13, 3.22, 3.62]}, "largest_move_of_a_host_atom_Å": 3.7, "the_cell's_moment_μB": 0, "highest_filled_orbital": {"eV": 0.13, "percent_on_the_guest": 0}, "lowest_empty_orbital": {"eV": 1.3, "percent_on_the_guest": 0}}, "0": {"is_settled": false, "nearest_atoms_Å": {"S": [3.0, 3.01, 3.14, 3.6], "Se": [3.04, 3.11, 3.41], "Ge": [3.15, 3.2, 3.62]}, "largest_move_of_a_host_atom_Å": 3.61, "the_cell's_moment_μB": 1, "moment_on_the_guest_μB": 0.0, "highest_filled_orbital": {"eV": 0.55, "percent_on_the_guest": 0}, "lowest_empty_orbital": {"eV": 1.22, "percent_on_the_guest": 0}}, "-1": {"is_settled": false, "nearest_atoms_Å": {"S": [3.0, 3.01, 3.22, 3.63], "Se": [3.03, 3.11, 3.36], "Ge": [3.18, 3.19, 3.67]}, "largest_move_of_a_host_atom_Å": 3.6, "the_cell's_moment_μB": 0, "highest_filled_orbital": {"eV": 0.52, "percent_on_the_guest": 0}, "lowest_empty_orbital": {"eV": 1.79, "percent_on_the_guest": 0}}}}, "DD-RSH-CAM": {"moments_and_shares": "Hirshfeld's and Voronoi's, in our DFT code", "by_charge": {"+1": {"is_settled": false, "nearest_atoms_Å": {"S": [2.97, 3.01, 3.07, 3.58], "Se": [3.05, 3.12, 3.41], "Ge": [3.14, 3.22, 3.61]}, "largest_move_of_a_host_atom_Å": 3.69, "the_cell's_moment_μB": 0, "highest_filled_orbital": {"eV": 0.11, "percent_on_the_guest": 0}, "lowest_empty_orbital": {"eV": 1.31, "percent_on_the_guest": 0}}, "0": {"is_settled": false, "nearest_atoms_Å": {"S": [2.99, 3.01, 3.13, 3.6], "Se": [3.04, 3.11, 3.41], "Ge": [3.15, 3.2, 3.61]}, "largest_move_of_a_host_atom_Å": 3.61, "the_cell's_moment_μB": 1, "moment_on_the_guest_μB": 0.0, "highest_filled_orbital": {"eV": 0.55, "percent_on_the_guest": 0}, "lowest_empty_orbital": {"eV": 1.23, "percent_on_the_guest": 0}}, "-1": {"is_settled": false, "nearest_atoms_Å": {"S": [3.0, 3.0, 3.21, 3.63], "Se": [3.04, 3.11, 3.38], "Ge": [3.18, 3.18, 3.66]}, "largest_move_of_a_host_atom_Å": 3.57, "the_cell's_moment_μB": 0, "highest_filled_orbital": {"eV": 0.51, "percent_on_the_guest": 0}, "lowest_empty_orbital": {"eV": 1.75, "percent_on_the_guest": 0}}}}}, "structure": {"host": {"relaxed_in": "r²SCAN+rVV10", "relaxed_by": "our DFT code", "cell": {"a": 5.773, "b": 5.773, "c": 11.269, "alpha": 101.96, "beta": 101.63, "gamma": 101.46}, "sites": [["Ge", "2i", 0.1141, 0.2519, 0.1172], ["Ge", "2i", 0.2436, 0.6238, 0.6297], ["Ge", "2i", 0.2426, 0.8629, 0.371], ["Ge", "2i", 0.3783, 0.2491, 0.8775], ["Se", "2i", 0.299, 0.2985, 0.3499], ["S", "2i", 0.1939, 0.2135, 0.657], ["S", "2i", 0.2077, 0.6946, 0.1495], ["S", "2i", 0.2966, 0.8087, 0.8512]], "starting_structure": "an ordered model of a disordered alloy, made by putting other elements into a structure from the Materials Project or the Crystallography Open Database and relaxing it with the learned potential PET-OMat"}, "defect_in_r²SCAN+rVV10": {"supercell_vectors_Å": [[2.353, -11.303, 0.0], [-11.546, -0.059, -0.001], [-3.515, 2.827, -10.665]], "the_16_nearest_atoms_from_the_guest_by_charge_Å": {"+1, not settled": [["S", -0.16, 2.75, -1.1], ["S", 0.14, -0.01, -3.01], ["S", 0.8, -2.82, -0.81], ["Se", -2.99, 0.22, -0.6], ["Se", 2.99, 0.03, -0.78], ["Ge", -0.54, -1.71, 2.53], ["Ge", 1.74, 1.09, 2.44], ["Se", -1.58, 1.52, 2.62], ["S", 1.84, -1.31, 2.72], ["Ge", -2.77, -2.25, -0.39], ["Ge", 2.17, 3.2, -0.56], ["Ge", 0.16, -2.33, -3.28], ["Ge", 3.2, -2.47, -0.48], ["Ge", 2.47, 0.38, -3.29], ["Ge", -1.6, 3.8, 0.27], ["S", -2.22, -2.66, -2.78]], "0, not settled": [["S", -0.15, 2.72, -1.24], ["S", 0.16, -0.06, -3.01], ["Se", -3.0, 0.18, -0.57], ["Se", 2.97, -0.04, -0.77], ["S", 0.81, -2.9, -0.77], ["Ge", -0.55, -1.73, 2.53], ["Ge", 1.71, 1.06, 2.43], ["Se", -1.62, 1.51, 2.62], ["S", 1.84, -1.35, 2.73], ["Ge", -2.76, -2.29, -0.35], ["Ge", 2.23, 3.11, -0.57], ["Ge", 0.17, -2.38, -3.24], ["Ge", -1.45, 3.78, 0.22], ["Ge", 3.21, -2.53, -0.47], ["Ge", 2.49, 0.33, -3.29], ["S", -2.22, -2.68, -2.74]], "-1, not settled": [["S", 0.17, -0.18, -3.0], ["S", -0.24, 2.65, -1.4], ["Se", -2.98, 0.08, -0.56], ["Se", 3.0, -0.14, -0.71], ["Ge", -0.56, -1.8, 2.53], ["Ge", 1.71, 1.01, 2.45], ["S", 0.81, -2.98, -0.72], ["Se", -1.63, 1.45, 2.58], ["S", 1.82, -1.4, 2.77], ["Ge", -2.76, -2.37, -0.34], ["Ge", 2.19, 2.98, -0.59], ["Ge", -1.41, 3.74, 0.14], ["Ge", 0.19, -2.5, -3.17], ["Ge", 2.49, 0.23, -3.24], ["Ge", 3.22, -2.63, -0.43], ["S", -2.22, -2.76, -2.72]]}}}, "notes": {"on all the methods": ["Charges from +1 to −1 were calculated, in a supercell of 64 atoms whose images lie 11.5 Å apart. There, at one mean-value k-point, away from Γ, VASP relaxed 44 defect structures with PBEsol, and then, with r²SCAN+rVV10, the best at each charge that the defect held. A relaxation stops, often at its first step in the second functional, once it is predicted to gain under 4 meV more in the first or 8 meV in the second (16 after its first step), and that gain is counted. One that runs out of steps may have up to 50 meV left. The size correction (after Kumagai and Oba) uses a static permittivity of 17 to 21 by axis.", "At a charge of −1 at least one starting structure didn't settle, or moved atoms too far out for this cell, and is left out. At a charge of −1 the defect has more electrons than its kind usually holds. The extra electrons may be trapped on the host's atoms beside it, and no run shows whether they would be lower if trapped far away.", "Only its likeliest places were calculated, so a lower one may have been missed.", "A guest that takes a host atom's site, and leaves that atom between the others, can count as this defect too, but the search often misses such forms. The values aren't compared with those of the two as separate defects, which may cost less.", "At a charge of +1, 0 and −1 it has in effect taken one Ge's site in the first supercell, so the atom without a site is the host's.", "Only the nearest neighbours are listed, so longer bonds may be left out.", "Every value leaves out spin–orbit coupling, which in r²SCAN+rVV10 hardly changes the host's gap.", "The host was relaxed with its symmetry kept. On a coarser k-mesh that both codes took, VASP's gap with the supercell's PAW files differs from our DFT code's in HSE06 by +0.005 eV (+0.3%), and in DD-RSH-CAM by +0.045 eV (+2.9%). The conduction-band bottom is set by our DFT code's gap, so depths below it from VASP's cells would change by as much against VASP's own.", "DD-RSH-CAM's share of exact exchange comes from the electronic permittivity in r²SCAN, and wasn't made self-consistent. Fitted to the screening in the random-phase approximation on r²SCAN's bands, its inverse range is 1.26 Å⁻¹.", "The search can miss a lower structure. In the quickest 59 settled defects of a random sample, twelve further random starting structures at each charge that they held lowered the least energy at some Fermi level by over 0.1 eV in 8, in r²SCAN's first supercell, and by up to 1.3 eV (26% of that gap). This record's search had no such random structures.", "These energies are the first supercell's alone, at one k-point. ", "To scale any error here, 0.1 eV is 6.2% of this crystal's gap in HSE06. The tests and other runs of ours that the methods' notes cite mostly used earlier builds of the programs."], "on r²SCAN+rVV10": ["The band edges are HSE06's, by our DFT code, 1.6 eV apart, with the top placed by VASP. Aligned by the mean electrostatic potential, HSE06's valence-band top lies 0.19 eV below r²SCAN+rVV10's, and its conduction-band bottom 0.19 eV above r²SCAN+rVV10's, whose gap is 1.24 eV with the supercell's settings. Unless it is said below, a deep level stays put while those edges move, so its depth changes by that edge's shift.", "The defect's levels aren't settled, since at a charge of −1 a rearrangement reached the far half of the cell. Started from the same rearrangement, the perfect supercell gains nothing that matters in PBEsol, so the rearrangement is the defect's own, and reaches too far for this cell.", "The study goes on without counting those runs of the defect, so none of the numbers below is settled. As the Fermi level rises through the gap, the defect's charge goes from +1 to 0, then −1. (+1/0) lies 0.80 eV above the valence-band top and 0.81 eV below the conduction-band bottom. (0/−1) lies 0.90 eV above the valence-band top and 0.72 eV below the conduction-band bottom. A missing state could only deepen the donor level.", "At a charge of +1, it has 4 S at 2.96 to 3.53 Å, 3 Se at 3.06 to 3.42 Å and 3 Ge at 3.10 to 3.59 Å, and one Ge atom has moved 3.7 Å away from it. At a charge of 0, with one unpaired electron, it has 4 S at 3.00 to 3.56 Å, 3 Se at 3.06 to 3.43 Å and 3 Ge at 3.11 to 3.60 Å, and one Ge atom has moved 3.6 Å away from it. At a charge of −1, it has 4 S at 3.01 to 3.59 Å, 3 Se at 3.04 to 3.37 Å and 3 Ge at 3.15 to 3.65 Å, and one Ge atom has moved 3.6 Å away from it.", "Formation energy, not settled: 0.38 eV with the Fermi level in mid-gap (−0.42 eV at the valence-band top and −0.34 eV at the conduction-band bottom), with chemical potentials of zero.", "At a charge of +1 the defect can capture an electron from the conduction-band bottom, which frees 0.81 eV. Its luminescence isn't settled, since its levels aren't, so these numbers are only for information. The atoms then move, by 3.6 amu^½ Å in mass-weighted distance, and give 0.24 eV to phonons, so the emission peaks at 0.58 eV. Of that relaxation, 0.04 eV is the correction for the cell's size, mostly for the ions' polarisation beyond it. The motion and its forces are only those within the cell. By the forces that set off that motion, the phonons' mean energy is 25 meV, and so the Huang–Rhys factor is 9.5. That makes the band 0.18 eV wide at half its height in the cold, and 0.27 eV at 300 K. The two states' parabolas cross 0.35 eV up, which is the classical barrier to capture without light. Any error in HSE06's gap passes into these energies.", "These further numbers aren't settled. Another state at a charge of −1 isn't counted, since a rearrangement reached the far half of the cell. If it is counted, then by r²SCAN+rVV10's own states, at +1, 0 and −1, (+1/−1) lies 0.79 eV above the valence-band top. The formation energy in mid-gap is then 0.34 eV.", "The formation energies count from the elements at 0 K, and not from a real growth, since a compound that limits that is held out so that predictions can be checked on it. So they don't tell how readily the defect forms, and may be below zero."], "on HSE06": ["The defect's levels aren't settled, since at a charge of −1 a rearrangement reached the far half of the cell. Started from the same rearrangement, the perfect supercell gains nothing that matters in PBEsol, so the rearrangement is the defect's own, and reaches too far for this cell. The study goes on without counting those runs of the defect, so none of the numbers below is settled.", "Our DFT code then relaxed the perfect cell and four of the defect's structures in HSE06, on the same lattice but without dispersion forces. The perfect cell's atoms moved by up to 0.02 Å, which gained 0.02 eV, and the defect's structures were given the same moves beforehand. The valence-band top and the gap of 1.64 eV are HSE06's by our DFT code for the crystal's own cell, whose atoms were relaxed likewise, but on a k-mesh and with its symmetry kept. That widened the gap by 0.02 eV.", "At each structure's end our DFT code searched for a lower electronic state, with the net spin free. The atoms were held in that search, so it can miss a state that is lower only once they have moved. For the states that count it found none more than 0.03 eV lower.", "As the Fermi level rises through the gap, the defect's charge goes from +1 to 0, then −1. (+1/0) lies 0.85 eV above the valence-band top and 0.79 eV below the conduction-band bottom. (0/−1) lies 0.89 eV above the valence-band top and 0.75 eV below the conduction-band bottom.", "Counting from the valence-band top, the study from r²SCAN+rVV10's energies, in HSE06's gap of 1.62 eV on r²SCAN's structure, has (+1/0) at 0.80 eV; (0/−1) at 0.90 eV.", "At a charge of +1, it has 4 S at 2.97 to 3.58 Å, 3 Se at 3.05 to 3.41 Å and 3 Ge at 3.13 to 3.62 Å, and one Ge atom has moved 3.7 Å away from it. At a charge of 0, with one unpaired electron and 38% of the atoms' spin on two Ge, it has 4 S at 3.00 to 3.60 Å, 3 Se at 3.04 to 3.41 Å and 3 Ge at 3.15 to 3.62 Å, and one Ge atom has moved 3.6 Å away from it. At a charge of −1, it has 4 S at 3.00 to 3.63 Å, 3 Se at 3.03 to 3.36 Å and 2 Ge at 3.19 Å, and one Ge atom has moved 3.6 Å away from it.", "The defect's own relaxation in HSE06 gained 0.03 eV at +1, 0.04 eV at 0 and 0.03 eV at −1.", "At a charge of 0 the defect can capture a hole from the valence-band top, which frees 0.85 eV. Its luminescence isn't settled, since its levels aren't, so these numbers are only for information. The atoms then move, by 4.0 amu^½ Å in mass-weighted distance, and give 0.28 eV to phonons, so the emission peaks at 0.57 eV. Of that relaxation, 0.05 eV is the correction for the cell's size, mostly for the ions' polarisation beyond it. The motion and its forces are only those within the cell. By the forces that set off that motion, the phonons' mean energy is 21 meV, and so the Huang–Rhys factor is 13. That makes the band 0.18 eV wide at half its height in the cold, and 0.29 eV at 300 K. The two states' parabolas cross 0.29 eV up, which is the classical barrier to capture without light. Any error in HSE06's gap passes into these energies.", "These further numbers aren't settled. Another state at a charge of −1 isn't counted, since a rearrangement reached the far half of the cell before the hybrid's own relaxation. If it is counted, then by HSE06's own states, at +1, 0 and −1, (+1/−1) lies 0.74 eV above the valence-band top."], "on DD-RSH-CAM": ["The defect's levels aren't settled, since at a charge of −1 a rearrangement reached the far half of the cell. Started from the same rearrangement, the perfect supercell gains nothing that matters in PBEsol, so the rearrangement is the defect's own, and reaches too far for this cell. The study goes on without counting those runs of the defect, so none of the numbers below is settled.", "Our DFT code then relaxed the perfect cell and four of the defect's structures in DD-RSH-CAM, on the same lattice but without dispersion forces. The perfect cell's atoms moved by up to 0.01 Å, which gained 0.01 eV, and the defect's structures were given the same moves beforehand. The valence-band top and the gap of 1.57 eV are DD-RSH-CAM's by our DFT code for the crystal's own cell, whose atoms were relaxed likewise, but on a k-mesh and with its symmetry kept. That widened the gap by 0.01 eV. DD-RSH-CAM's share of exact exchange falls from 100% at short range to 9% at long range, which is the inverse of the crystal's electronic permittivity, and is half way between at 0.4 Å.", "At each structure's end our DFT code searched for a lower electronic state, with the net spin free. The atoms were held in that search, so it can miss a state that is lower only once they have moved. For the states that count it found none more than 0.03 eV lower.", "As the Fermi level rises through the gap, the defect's charge goes from +1 to 0, then −1. (+1/0) lies 0.86 eV above the valence-band top and 0.71 eV below the conduction-band bottom. (0/−1) lies 0.91 eV above the valence-band top and 0.66 eV below the conduction-band bottom.", "Counting from the valence-band top, the study from r²SCAN+rVV10's energies, in HSE06's gap of 1.6 eV, has (+1/0) at 0.80 eV; (0/−1) at 0.90 eV. That puts (+1/0) 0.81 eV and (0/−1) 0.72 eV below HSE06's conduction-band bottom.", "At a charge of +1, it has 4 S at 2.97 to 3.58 Å, 3 Se at 3.05 to 3.41 Å and 3 Ge at 3.14 to 3.61 Å, and one Ge atom has moved 3.7 Å away from it. At a charge of 0, with one unpaired electron and 35% of the atoms' spin on two Ge, it has 4 S at 2.99 to 3.60 Å, 3 Se at 3.04 to 3.41 Å and 3 Ge at 3.15 to 3.61 Å, and one Ge atom has moved 3.6 Å away from it. At a charge of −1, it has 4 S at 3.00 to 3.63 Å, 3 Se at 3.04 to 3.38 Å and 2 Ge at 3.18 Å, and one Ge atom has moved 3.6 Å away from it.", "The defect's own relaxation in DD-RSH-CAM gained 0.03 eV at +1, 0.04 eV at 0 and 0.03 eV at −1.", "At a charge of 0 the defect can capture a hole from the valence-band top, which frees 0.86 eV. Its luminescence isn't settled, since its levels aren't, so these numbers are only for information. The atoms then move, by 3.9 amu^½ Å in mass-weighted distance, and give 0.26 eV to phonons, so the emission peaks at 0.60 eV. Of that relaxation, 0.05 eV is the correction for the cell's size, mostly for the ions' polarisation beyond it. The motion and its forces are only those within the cell. By the forces that set off that motion, the phonons' mean energy is 21 meV, and so the Huang–Rhys factor is 12. That makes the band 0.17 eV wide at half its height in the cold, and 0.28 eV at 300 K. The two states' parabolas cross 0.36 eV up, which is the classical barrier to capture without light. Any error in DD-RSH-CAM's gap passes into these energies.", "These further numbers aren't settled. Another state at a charge of −1 isn't counted, since a rearrangement reached the far half of the cell before the hybrid's own relaxation. If it is counted, then by DD-RSH-CAM's own states, at +1, 0 and −1, (+1/−1) lies 0.76 eV above the valence-band top."]}, "run_times": ["HSE06 single point, with a search for lower states, in our DFT code, 2 runs (64 to 65 atoms): 129 to 176 s each on 8 vCPUs (AMD EPYC, Intel Xeon).", "HSE06 relaxation, with a search for lower states, in our DFT code, 5 runs (64 to 65 atoms): 109 to 1,009 s each on 8 vCPUs (AMD EPYC, Intel Xeon).", "HSE06 band edges of the host in our DFT code, 2 runs (16 atoms): 18 to 26 s each on 16 vCPUs (AMD EPYC).", "HSE06 relaxation of the host's own cell in our DFT code (16 atoms): 64 s on 8 vCPUs (Intel Xeon).", "DD-RSH-CAM single point, with a search for lower states, in our DFT code, 2 runs (64 to 65 atoms): 154 to 337 s each on 8 vCPUs (AMD EPYC, Intel Xeon).", "DD-RSH-CAM relaxation, with a search for lower states, in our DFT code, 5 runs (64 to 65 atoms): 144 to 1,383 s each on 8 vCPUs (AMD EPYC, Intel Xeon).", "DD-RSH-CAM band edges of the host in our DFT code, 2 runs (16 atoms): 22 to 32 s each on 16 vCPUs (AMD EPYC).", "DD-RSH-CAM relaxation of the host's own cell in our DFT code (16 atoms): 215 s on 8 vCPUs (Intel Xeon)."]}